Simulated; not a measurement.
{"formula": "Zr2SeS3", "space_group": "C2/m", "property": "point defect", "of": {"defect": "N on S's site", "site": ["S", "4i", 0.3677, 0, 0.0549]}, "method": {"name": "HSE06 supercell at one k-point, with the atoms held where r²SCAN+rVV10 left them after a search in PBEsol, and corrected for its size", "program": "VASP 6.6.1, with our DFT code for the band gap and the permittivities, our DFT code for the step to the valence-band top, and pydefect 0.10.1 for the correction", "known_error": "Only two deep acceptors' levels were checked, which were 0.06 and 0.13 eV deeper than measured. Any check of this hybrid's levels against measurement, here or in the notes, used r²SCAN's step from the supercell's highest filled level to the valence-band top. None was repeated with the hybrid's own step, which is used here. That step is calculated in our DFT code, and is taken to be the same in VASP."}, "caution": "Some of these results are doubtful; see the notes after them.", "structure": {"cell": {"a": 16.075, "b": 3.707, "c": 12.832, "beta": 130.54}, "sites": [["Zr", "4i", 0.2457, 0, 0.1206], ["Zr", "4i", 0.2528, 0, 0.626], ["Se", "4i", 0.1209, 0, 0.6865], ["S", "4i", 0.1314, 0, 0.1949], ["S", "4i", 0.3677, 0, 0.0549], ["S", "4i", 0.3662, 0, 0.5518]], "relaxed_in": "r²SCAN+rVV10", "starting_structure": "a calculated one from the Alexandria database"}, "values": {"host_band_gap_eV": 1.34, "stable_charges": [1, -1], "further_charges_may_be_stable": true, "transition_levels": [{"charges": "+1/-1", "above_valence_band_eV": null, "below_conduction_band_eV": null}]}, "ground_state": {"method": "r²SCAN+rVV10", "program": "our DFT code", "energy_above_hull_meV_per_atom": 10, "magnetic_order": "none"}, "notes_on_the_results": {"notes": ["Charges from +1 to −1 were calculated, in a supercell of 48 atoms whose images lie 9.8 Å apart. There, at one mean-value k-point, away from Γ, VASP relaxed twelve defect structures with PBEsol, and then, with r²SCAN+rVV10, the best at each charge that the defect held. A relaxation stops, often at its first step in the second functional, once it is predicted to gain under 4 meV more in the first or 8 meV in the second, and that gain is counted. One that runs out of steps may have up to 50 meV left. The size correction (after Kumagai and Oba) uses a static permittivity of 5 to 46 by axis. Of three sites it is on the one that is lowest at a charge of −1, by 0.01 and 0.02 eV in PBEsol. Its other charges were started only there, and on another site its levels may differ.", "VASP then ran HSE06 on three of the defect's structures and on the perfect cell, with the atoms held. Those are the states that were stable in r²SCAN or might become so, and the hybrid hasn't tested any other charge. The valence-band top is the perfect cell's highest level, moved by HSE06's own step from its k-point to the true top, and the gap of 1.3 eV is HSE06's by our DFT code. The step from the perfect cell's highest filled level to the valence-band top is 0.12 eV, by two HSE06 runs in our DFT code on r²SCAN+rVV10's structures: the perfect supercell at its one k-point, and the crystal's own cell on a k-mesh. Having only one k-point shifts that level, usually downwards through the exact exchange, and counting the step from it cancels that error.", "As the Fermi level rises through the gap, the defect's charge goes from +1 to −1. A charge between +1 and −1 may be stable too.", "At a charge of −1, it has 3 Zr at 2.06 Å, where S had 3 Zr at 2.55 to 2.59 Å, and lies 0.7 Å off the site. At a charge of +1, it has 1 Se at 1.95 Å and 3 Zr at 2.09 to 2.29 Å, where S had 3 Zr at 2.55 to 2.59 Å (of which 1 Zr is now 4.15 Å away), and lies 2.2 Å off the site.", "In HSE06 some of the charge is in a band at a charge of 0, so that state is left out.", "At a charge of +1 it has moved so far that it is really an interstitial beside a vacancy. Only the nearest neighbours are listed, so longer bonds may be left out.", "A charge of 0 came out stable in r²SCAN, and here its energy is only an estimate, so the level that skips it may be false.", "The level (+1/−1) lies so near the valence-band top that the charge +1 may not be stable.", "With two or more holes, this defect may have a lower structure than the search found, since the atoms around it can then bond or move in more ways than were tried. So the values that this is likeliest to change aren't given, and the others are for the structures that were found.", "The remaining notes are on the crystal's structure and ground state.", "At its size, the gap in r²SCAN+rVV10 is typically 20 to 40% too narrow, by our tests, and can be under half the real one."]}, "run_times": {"this_property": ["Our DFT code, r²SCAN single point, 2 runs (12 atoms): 14 s (36 k-points) and 24 s (135 k-points) on 4 vCPUs (AMD EPYC).", "Our DFT code, r²SCAN single point with band energies, 2 runs (12 atoms, 80 k-points): 9 s (bands at 69 k-points) and 15 s (bands at 157 k-points) on 16 vCPUs (AMD EPYC).", "Our DFT code, HSE06 single point with band energies (12 atoms, 60 k-points, bands at 4 k-points): 2.8 min on 16 vCPUs (AMD EPYC).", "Our DFT code, r²SCAN single point with band energies (12 atoms, 81 k-points, bands at 4 k-points): 12 s on 4 vCPUs (AMD EPYC).", "Our DFT code, r²SCAN DFPT Γ-point phonons, permittivity and Born charges with their ground state (12 atoms, 80 k-points, 320-point k-mesh for the density and further k-points of its own for the field's response): 2.5 min on 16 vCPUs (AMD EPYC).", "pydefect, finite-size charge corrections, 14 runs: 2 to 3 s each on 4 vCPUs (AMD EPYC), summing to 38 s.", "Our DFT code, HSE06 single point of the perfect supercell for the step to the valence-band top (48 atoms, 1 k-point): 42 s on 16 vCPUs (Intel Xeon).", "Our DFT code, HSE06 single point with band edges for the step to the valence-band top (12 atoms, 63 k-points): 23 s on 16 vCPUs (Intel Xeon).", "Its runs, timed or not, include those on the perfect crystal, and the semilocal search for the defect's structures."]}}